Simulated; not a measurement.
{"formula": "Ag2BeSiTe4", "space_group": "I-4", "property": "pair of antisites", "of": {"defect": "Be and Si on each other's sites", "charge": 0}, "method": {"name": "r²SCAN+rVV10 supercell, relaxed in a fixed cell", "program": "dft", "known_error": "It wasn't checked against measurement; in our tests larger cells changed it by up to 0.52 eV, and may change it by more where the two atoms aren't neighbours or leave their sites."}, "notes": ["Two nearby atoms of unlike elements, from among Ag, Be, Si and Te, were exchanged in a supercell of 64 atoms that repeats every 12.5 Å, and all atoms were relaxed in the fixed cell.", "Only the neutral defect was calculated, though in a crystal with a gap a charged one may cost less.", "An element's sites are numbered in the order in which the structure lists them.", "The values leave out spin–orbit coupling.", "The remaining notes are on the crystal's structure and ground state.", "r²SCAN+rVV10 puts Cu's and Ag's filled d levels too high, so such a compound's gap is typically 0.6 to 1.1 eV too narrow, and can close.", "With spin–orbit coupling a gap in r²SCAN+rVV10 is usually too narrow, so it needn't be nearer the real one than the gap without."], "structure": {"cell": {"a": 6.231, "c": 11.378}, "sites": [["Ag", "2a", 0, 0, 0], ["Ag", "2c", 0, 0.5, 0.25], ["Be", "2b", 0, 0, 0.5], ["Si", "2d", 0, 0.5, 0.75], ["Te", "8g", 0.2119, 0.2455, 0.6205]], "relaxed_in": "r²SCAN+rVV10", "starting_structure": "a calculated one from the Alexandria database"}, "values": {"energy_to_exchange_two_nearby_atoms_eV": 0.82}, "ground_state": {"method": "r²SCAN+rVV10", "program": "dft", "energy_above_hull_meV_per_atom": 4, "magnetic_order": "none"}, "notes_on_the_results": {"notes": ["The cheapest pair that stays exchanged is Be–Si (4.22 Å), whose exchange takes 0.82 eV.", "The mean distance to the atoms that were nearest to each site goes from 2.44 to 2.55 Å with Si on Be's site (4 Te) and from 2.54 to 2.43 Å with Be on Si's site (4 Te).", "The crystal's gap in r²SCAN+rVV10 is 1.25 eV, and the swap leaves no level deep in it, and no free electrons or holes.", "A learned potential (PET-OMat) gave DFT its first guesses, and found no other low minimum by pushing the atoms around this pair, leaving aside any in which it goes back. Also relaxed: Ag1–Be (4.41 Å), 0.02 eV higher; Ag2–Be (4.22 Å), 0.25 eV higher; Ag1–Te (4.91 Å) from its first guess, 2.81 eV higher; Ag1–Te (4.77 Å) from a pushed guess, 3.12 eV higher; Ag1–Te (4.91 Å) from a pushed guess, 3.46 eV higher; Ag1–Te (4.77 Å) from its first guess, 3.67 eV higher; Ag1–Te (5.17 Å), 3.73 eV higher. Ag1–Te (2.76 Å) and Be–Te (2.44 Å) don't count, since on relaxing one of the two atoms goes back to its own site. Further pairs were relaxed only with that potential, which puts Ag2–Si (4.41 Å), Ag1–Si (4.22 Å), Si–Te (2.54 Å) and 4 more higher, though it can misrank them."]}, "run_times": {"this_property": ["The learned potential PET-OMat, relaxations of a supercell with an antisite pair, 2 runs (64 atoms): 51 s (9 defect positions) and 1.7 min (6 defect positions) on 16 vCPUs (AMD EPYC).", "r²SCAN+rVV10 relaxation in a fixed cell, 12 runs (64 atoms, 9 k-points): from 76 s (5 steps) to 4.0 min (23 steps) on 16 vCPUs (AMD EPYC), summing to 28 min.", "r²SCAN+rVV10 single point, 23 runs (64 atoms): from 66 s (16 k-points) to 1.8 min (9 k-points, spin-polarised) on 16 vCPUs (AMD EPYC), summing to 34 min.", "r²SCAN+rVV10 single point, 2 runs (8 atoms): 9 s (72 k-points) and 10 s (128 k-points) on 4 vCPUs (AMD EPYC).", "Together these used 17 vCPU-hours.", "Its runs, timed or not, include those on the perfect crystal."]}}